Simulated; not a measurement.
{"film": "amorphous In–Ga oxide (In:Ga = 1:2)", "defect": "one added F", "series": "Added F atoms in amorphous In–Ga oxide (In:Ga = 1:2), from site to site", "method": "Plane-wave PAW DFT in our DFT code, at the one k-point (¼, ¼, ¼) and at the film's own fixed lattice. r²SCAN found the structures, with the middle of a smooth cutoff at 330 eV in the searches and then at 540 eV. HSE06, DD-PBE0 and HISS are single points at those structures, at 510 eV. DD-PBE0 has 1/ε∞ = 0.284 of exact exchange, by the film's calculated ε∞, and HISS is a double range-separated hybrid. An even number of electrons was relaxed without spin, and then tested for a lower magnetic state in r²SCAN, but not in the hybrids. \"HSE06, relaxed\" is no single point, but has each structure converged again in HSE06. At each charge DFT relaxed starting structures about the site. Where a first round of those gave a form of the wanted sort, with an even number of electrons, a learned potential proposed more. The lowest form of that sort was taken, which needn't be the lowest in the cell. Where hops were searched, it then settled, step by step, into any lower minimum that it reaches with its charge kept, either over less than 0.2 eV or, if that minimum is no hop away, by a way no higher than its lowest hop. The film wasn't annealed about it. Only the ion F⁻ was searched, between the film's atoms or in the place of an O that it pushes out. The first starts lay within about 3.5 Å of the chosen O, and were followed wherever they relaxed to. A formation energy has the Fermi level at the same method's conduction edge, counts F from ½F₂ at rest, and has Kumagai and Oba's correction for a charge's images. The edges are from a 2×2×2 mesh through Γ. Electrons that spread over more than a quarter of the atoms are the band's, and give no value. Atoms' charges and spins, lengths and harmonic wavenumbers are r²SCAN's, the last with all but the defect's own atoms held. A free energy adds the ideal gases, those atoms' modes and an O₂'s spin states, less the chosen O's three modes for each O of the film that those atoms include or replace, and no other change in the film's vibrations or edges. To see whether the glass itself had relaxed, each of r²SCAN's forms was undone and relaxed, which can miss a gain. A form one hop away wasn't, and may include one. It's the end of a hop that was recorded, and others may end lower. In, Ga and Zn count as bonded to O, F or N within 2.65, 2.35 and 2.5 Å, and to Cl within 0.35 more. Two anions are bonded within 2.1 Å, or 2.3 with Cl. A metal's count of O leaves out an added O₂. Its bond to O is broken or made if it passes that length by 0.15 Å on both sides. Coordinates are in Å from the middle of the defect's anions, or from the O that has most of a lone hole, as are a form's distances to the chosen site and to other forms. The film's change leaves out any atom that is added or taken out, with its bonds.", "film's_making": "The film is modelled by 8 cubic, periodic and stoichiometric cells of 180 atoms, with no surface and no hydrogen of their own. A learned potential cooled each from a melt, at 10 K/ps from 1,900 to 700 K, at no pressure. r²SCAN relaxed the cells to zero pressure, though a cube keeps a shear stress of about 1 GPa, and aged them: it put a vacancy (neutral, and +2) or a proton at each O, or a hydride beside each metal atom, relaxed, undid that and relaxed again, and kept any form that was over 0.04 eV lower with no O–O or metal–metal bond. A wider search can still find lower ones. A sputtered or ALD film isn't made so, and its structure may differ.", "known_errors": "At 30 sites of ten such defects in three compositions, r²SCAN's search was repeated with up to twice the starts and other random shakes. Of their 55 forms, 51 kept their energy within 0.05 eV. The other four differed by 0.3 to 0.5 eV (20 to 35% of r²SCAN's mean gap), two each way, so a search can miss a lower form. In cells four times as large, relaxed again in r²SCAN at the lower cutoff and with no new search, 55 formation energies moved by 0.13 eV, and 39 levels by 0.12 (root mean squares; both about 9% of that gap). Those of charged added O, of two holes and of two trapped electrons moved by up to 0.5. At the same structures, 16 r²SCAN levels differed in VASP by 0.04 eV, and 47 formation energies by 0.08 (root mean squares; 3 and 6% of that gap).", "lab_check": "No energy or level of this defect in an amorphous film was compared with a measurement, so those and their trends with composition are unchecked. In crystals, the enthalpies of making ZnF₂ and GaF₃ from their metals' oxides and F₂, with O₂ given off, were compared with measured ones, at 298 K and with r²SCAN's harmonic modes. HSE06's were 2.5% off (0.05 eV for each F; a root mean square), within our bar of 0.2 eV, r²SCAN's and DD-PBE0's 3%, and HISS's 6%. HSE06's gap of amorphous InGaZnO₄ is 21% under measured ones, and DD-PBE0's and HISS's are 8 to 9% over.", "cell": {"atoms": "In24 Ga48 O108", "side_Å": 13.1, "film's_density_g/cm³": 5.82}, "site": "cell 4, site 120, an O that was chosen at random, apart from its cell's others", "cell's_gap_eV": {"r²SCAN": 1.86, "HSE06": 2.96, "DD-PBE0": 4.0, "HISS": 3.95, "HSE06, relaxed": 3.01}, "calculated_static_permittivity_in_the_correction": 12.8, "charges": [{"charge": "−1", "starting_structures": "45", "it_is": "a fluoride ion", "its_anions": [{"atom": "F", "its_metals_(and_how_many_O_each_has)": "Ga at 2.00 Å (4 O), In at 2.17 Å (4 O)", "Bader_charge_e": -0.8}], "from_the_chosen_site_Å": 4.77, "film's_change": {"furthest_move": "O by 0.48 Å", "bonds_broken": "1 Ga–O"}, "atoms_within_3.5_Å_xyz": "F 0.00 0.00 0.00; Ga 0.25 1.98 0.01; In 2.05 -0.69 -0.06; Ga -1.97 0.19 -1.28; O -1.43 1.88 -0.67; O 1.94 1.44 -0.55; O -1.57 -1.64 -1.11; O 1.28 -1.62 1.69; O -1.68 -0.74 1.98; O 1.32 -1.84 -1.68; O 0.34 2.05 1.96; Ga -0.44 -2.07 2.18; Ga -0.40 -2.29 -2.35; In -1.70 1.21 2.74; O -1.58 0.43 -3.07", "its_own_atoms'_wavenumbers_cm⁻¹": [391, 378, 194], "formation_energy_eV": {"r²SCAN": -2.93, "HSE06": -2.88, "DD-PBE0": -3.37, "HISS": -3.53, "HSE06, relaxed": -2.91}, "of_which_the_images'_correction_in_r²SCAN_eV": 0.11, "to_add_for_a_free_energy_eV": {"against": "1 bar of F₂", "100 °C": 0.34, "250 °C": 0.46}}], "note_on_the_runs": "A run of rough relaxations has up to four, with the time of all and the steps of the longest.", "run_times": ["rough r²SCAN relaxations of a search, in our DFT code, 13 runs (180 to 181 atoms): 121 to 1,836 s each on 4 vCPUs (AMD EPYC, Intel Xeon).", "relaxations with a learned potential, and not DFT (181 atoms): 8 s on one shared H100.", "r²SCAN relaxation and single point, in our DFT code (181 atoms): 187 s on 8 vCPUs (Intel Xeon).", "single points in HSE06, DD-PBE0, HISS, with the search for lower states, in our DFT code (181 atoms): 41 s on one H100.", "HSE06 relaxation and single point, in our DFT code (181 atoms): 21 s on one H100.", "r²SCAN force constants by finite differences, in our DFT code, 2 runs (180 to 181 atoms): 234 to 1,212 s each on 8 vCPUs (AMD EPYC, Intel Xeon).", "the molecule F₂ in each method, with its modes, in our DFT code (2 atoms): 392 s on 8 vCPUs (Intel Xeon).", "rough r²SCAN relaxations of a search, in our DFT code (180 atoms): 8 s on one H200.", "r²SCAN relaxation and single point, in our DFT code (180 atoms): 12 s on one H200.", "single points in HSE06, DD-PBE0, HISS, with the search for lower states, in our DFT code (180 atoms): 38 s on one H200.", "HSE06 relaxation and single point, in our DFT code (180 atoms): 19 s on one H200.", "single points in r²SCAN, HSE06, DD-PBE0, HISS, with the search for lower states, in our DFT code (180 atoms): 125 s on one H200.", "single points in HSE06, with the search for lower states, in our DFT code (180 atoms): 38 s on one H200."]}